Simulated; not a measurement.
{"formula": "CsGdCdSe3", "space_group": "Cmcm", "property": "Bader charges", "method": {"name": "r²SCAN+rVV10, with Bader's analysis of the density", "program": "our DFT code", "known_error": "In our tests on over 100 crystals, our DFT code's and VASP's mean charges of an element differed by 0.01 e in the median, and by about 0.3 e at most, in perchlorates, where our DFT code's match a calculation with all the electrons."}, "notes": ["A Bader charge is not an oxidation state: in a salt it's usually smaller, and in an alloy it also counts how the atoms share the space.", "Our own script averages the atoms' charges, and gives any maximum of the density on a bond between two like atoms of a non-metal or metalloid to those atoms.", "The remaining notes are on the crystal's structure and ground state.", "The gap in r²SCAN+rVV10 is typically 20 to 30% too narrow, by our tests.", "r²SCAN+rVV10 can choose the wrong magnetic order, or give one to a crystal that really has none."], "values": {"mean_charges_e": {"Cs": 0.81, "Gd": 1.87, "Cd": 0.65, "Se": -1.11}, "mean_basin_volumes_Å3": {"Cs": 38.1, "Gd": 17.6, "Cd": 20.1, "Se": 37.6}}, "structure": {"cell": {"a": 4.281, "b": 15.797, "c": 11.156}, "sites": [["Cs", "4c", 0, 0.2571, 0.25], ["Gd", "4a", 0, 0, 0], ["Cd", "4c", 0, 0.5423, 0.25], ["Se", "4c", 0, 0.9403, 0.25], ["Se", "8f", 0, 0.3782, 0.5463]], "relaxed_in": "r²SCAN+rVV10", "starting_structure": "a measured one from the Crystallography Open Database"}, "ground_state": {"method": "r²SCAN+rVV10", "program": "our DFT code", "energy_above_hull_meV_per_atom": 0, "magnetic_order": "antiferromagnetic"}, "run_times": {"this_property": ["Our DFT code, r²SCAN+rVV10 single point with Bader charges (24 atoms, 72 k-points, spin-polarised): 3.0 min on 16 vCPUs (AMD EPYC)."]}}